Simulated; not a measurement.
{"formula": "CoZrF6", "space_group": "R-3m", "property": "a calculation that gave no result", "of": {"calculation": "magnetocrystalline anisotropy", "settings": {"functional": "r2SCAN", "self-consistent": false}}, "method": {"name": "magnetocrystalline anisotropy, for the crystal as relaxed in r²SCAN+U (U = 2.3 eV on Co)", "program": "dft"}, "notes": ["The remaining notes are on the crystal's structure and ground state.", "In our tests on five chlorides and bromides, the gap in r²SCAN with a U was up to 1.5 eV too narrow. We have tested no fluoride, whose gap may be several eV too narrow.", "r²SCAN+U can choose the wrong magnetic order, or give one to a crystal that really has none.", "With a U, an order of the d orbitals can distort a crystal far more than it really does."], "structure": {"cell": {"a": 5.749, "c": 13.852}, "sites": [["Co", "3a", 0, 0, 0], ["Zr", "3b", 0, 0, 0.5], ["F", "18h", 0.165, 0.835, 0.5838]], "relaxed_in": "r²SCAN+U (U = 2.3 eV on Co)", "starting_structure": "a measured one from the Crystallography Open Database"}, "ground_state": {"method": "r²SCAN+U", "program": "dft", "energy_above_hull_meV_per_atom": 23, "magnetic_order": "antiferromagnetic"}, "notes_on_the_results": {"notes": ["The anisotropy is not settled, since r²SCAN loses the gap that the crystal has in its ground state; and since the spins' response to spin–orbit coupling comes out unstable in second variation. The finest k-mesh has 192 points, with a smearing of 0.1 eV. An unstable response may be the method's fault, or the calculated collinear order may be no minimum.", "The remaining notes are on the crystal's structure and ground state.", "The crystal's relaxation began in space group Fm-3m with 8 atoms in the primitive cell, and didn't keep that symmetry."]}, "run_times": {"this_calculation": ["r²SCAN single point with force-theorem magnetic anisotropy, stopped by an error, 3 runs (16 atoms, 32 k-points, spin-polarised): 25 to 99 s each on 16 vCPUs, summing to 3.1 min.", "r²SCAN single point (16 atoms, 32 k-points, spin-polarised): 58 s on 4 vCPUs (AMD EPYC).", "r²SCAN single point (16 atoms, 192 k-points, spin-polarised): 45 s on 16 vCPUs (AMD EPYC).", "pymatgen, Ewald sums of magnetic dipoles: 1 s on 4 vCPUs (AMD EPYC).", "Together these used 66 vCPU-minutes."]}}